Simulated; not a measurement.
{"formula": "C14H9BrO3S", "space_group": "P2_1", "property": "Bader charges", "method": {"name": "r²SCAN+rVV10, with Bader's analysis of the density", "program": "our DFT code", "known_error": "In our tests on over 100 crystals, our DFT code's and VASP's mean charges of an element differed by 0.01 e in the median, and by about 0.3 e at most, in perchlorates, where our DFT code's match a calculation with all the electrons."}, "notes": ["Sites are numbered by element in the order of the structure's list, and are given only where an element's atoms differ by 0.05 e or more.", "A Bader charge is not an oxidation state: in a salt it's usually smaller, and in an alloy it also counts how the atoms share the space.", "Our own script averages the atoms' charges, and gives any maximum of the density on a bond between two like atoms of a non-metal or metalloid to those atoms.", "The remaining notes are on the crystal's structure and ground state.", "In a crystal of molecules, the gap in r²SCAN+rVV10 was typically 35 to 45% narrower than by G₀W₀ in our tests."], "structure": {"cell": {"a": 3.83, "b": 10.77, "c": 14.601, "beta": 95.36}, "sites": [["C", "2a", 0.0536, 0, 0.1934], ["C", "2a", 0.0635, 0.0742, 0.5193], ["C", "2a", 0.0698, 0.0138, 0.3595], ["C", "2a", 0.1427, 0.0597, 0.6138], ["C", "2a", 0.1491, 0.9345, 0.1114], ["C", "2a", 0.168, 0.9531, 0.285], ["C", "2a", 0.1662, 0.9877, 0.4552], ["C", "2a", 0.2183, 0.9024, 0.9459], ["C", "2a", 0.2911, 0.8203, 0.0914], ["C", "2a", 0.3271, 0.9542, 0.6415], ["C", "2a", 0.3307, 0.8013, -0.0026], ["C", "2a", 0.3561, 0.8804, 0.4859], ["C", "2a", 0.3905, 0.2997, 0.2786], ["C", "2a", 0.4295, 0.8668, 0.5789], ["H", "2a", 0.0833, 0.6548, 0.5065], ["H", "2a", 0.1003, 0.5938, 0.6538], ["H", "2a", 0.0608, 0.1267, 0.6629], ["H", "2a", 0.1205, 0.3076, 0.2484], ["H", "2a", 0.2258, 0.9154, 0.8728], ["H", "2a", 0.3398, 0.8733, 0.2912], ["H", "2a", 0.4353, 0.7176, 0.9696], ["H", "2a", 0.4427, 0.8122, 0.4383], ["H", "2a", 0.4655, 0.7282, 0.7553], ["O", "2a", 0.1173, 0.5977, 0.8184], ["O", "2a", 0.3953, 0.2722, 0.375], ["O", "2a", 0.4361, 0.9182, 0.7286], ["S", "2a", 0.0652, 0.0177, 0.0105], ["Br", "2a", 0.416, 0.6908, 0.1754]], "relaxed_in": "r²SCAN+rVV10", "starting_structure": "a measured one from the Crystallography Open Database"}, "values": {"mean_charges_e": {"C": 0.17, "H": 0.09, "O": -1.15, "S": 0.37, "Br": -0.06}, "charges_of_unlike_sites_e": {"C1": 1.0, "C2": -0.02, "C3": -0.03, "C4": 0.01, "C5": -0.19, "C6": -0.05, "C7": 0.03, "C8": -0.29, "C9": -0.08, "C10": 0.48, "C11": 0.05, "C12": 0.03, "C13": 0.9, "C14": 0.49, "H1": 0.07, "H2": 0.08, "H3": 0.08, "H4": 0.09, "H5": 0.12, "H6": 0.06, "H7": 0.12, "H8": 0.07, "H9": 0.13, "O1": -1.2, "O2": -1.12, "O3": -1.12}, "mean_basin_volumes_Å3": {"C": 10.0, "H": 6.2, "O": 15.1, "S": 22.3, "Br": 34.4}}, "ground_state": {"method": "r²SCAN+rVV10", "program": "our DFT code", "energy_above_hull_meV_per_atom": 304, "magnetic_order": "none"}, "notes_on_the_results": {"notes": ["The remaining notes are on the crystal's structure and ground state.", "Its volume ends 7% smaller than in the measured structure from which it began. The calculation leaves out thermal and zero-point expansion."]}, "run_times": {"this_property": ["Our DFT code, r²SCAN+rVV10 single point with Bader charges (56 atoms, 64 k-points): 31 s on 16 vCPUs (AMD EPYC)."]}}